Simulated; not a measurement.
{"property": "capture of carriers at a defect's level", "host": "monoclinic HfO₂", "formula": "HfO2", "space_group": "P2_1/c", "defect": "W on a site of Hf next to an interstitial O", "symbol": "W_Hf–O_i", "level": "(+1/0)", "method": "Every value is calculated by DFT, and not measured, in our plane-wave PAW DFT code. Each is under its method's name: the screened hybrid HSE06; DD-r²SCAN, which is r²SCAN with a share of 1/ε∞ = 0.22 of unscreened exact exchange; the middle-range hybrid HISS; or plain r²SCAN, whose gap is too narrow. The cell has 144 sites, on r²SCAN's lattice, with one mean-value k-point and smooth cutoffs centred on 510 eV (HSE06 and HISS) and 540 eV (DD-r²SCAN and r²SCAN). Each charge's start came from a search of many sites, shapes and spins in r²SCAN and HSE06, on an earlier build, or from further HSE06 relaxations that bettered it. HSE06 relaxed those starts. To find two states that a downhill path joins, one charge's structure is then given the other charge and relaxed. Each method relaxed both states at those spins, and followed each along the line through the minima, with closed shells kept unpolarised. Lower electronic states were searched for at both minima's structures, and not at the other points. The points take a looser SCF tolerance than the default, which moved a test's energy by under 0.2 meV. Where the carrier leaves its orbital on the defect, the difference of the two curves is extended as a straight line. Levels have Kumagai and Oba's correction (Phys. Rev. B 89, 195205), and count from that method's own band edges. The ions beyond the cell are added, as a second vibration that a point charge displaces, to the relaxation energies, Huang–Rhys factors, light, barriers and cross-sections. Cross-sections follow Alkauskas, Yan and Van de Walle (Phys. Rev. B 90, 075202), on each method's anharmonic curves. All take HSE06's electron–phonon coupling with the bands within 26 meV of the edge, uncorrected for the cell's charge, and a point charge's Sommerfeld factor at HSE06's harmonic mean mass. That analysis is by our own code. There is no spin–orbit coupling, dispersion term, vibrational entropy or narrowing of the gap by vibrations.", "lab_check": {"result": "This kind missed most of the marks that were set before it was compared with measurements. Only its levels passed. The figures are HSE06's, mostly for Si, Ge and GaN, and no gate oxide or silicon nitride was checked.", "levels": "Passed in HSE06 and DD-r²SCAN, and missed in the other two. 55 of 57 were found, and missed by 0.13 eV on average (10% of the gap), and by up to 0.67. DD-r²SCAN's missed by 0.13, HISS's by 0.18 and r²SCAN's by 0.28. Differences within a host missed by 0.14 eV, which is 90% of their mean size, though those over 0.2 eV had the right sign in 93% of pairs. The only three in oxides (Ga₂O₃ and ZnO) were all about 0.4 eV too shallow (34 to 71% of their depth). HSE06's gaps of GaN and AlN are 8% too narrow, and the other hybrids' 5 to 16% too wide. Oxides' gaps may be further off.", "relaxation_energies": "Missed. 20 were too large by 0.17 eV on average (53% of the measured mean), as an offset and not a factor, and the other hybrids' were larger still. In GaN about 0.07 eV of that comes from how the measured ones are defined. Changes within a host were good to 28%, and those over 0.1 eV had the right sign in 96% of pairs. Ten phonon energies were 37% too low, largely as they leave out the ions beyond the cell.", "light": "Missed. All 16 energies were too low, by 0.45 eV on average (17%; DD-r²SCAN's missed by 12% and HISS's by 11%) and by up to 1.3 in ZnO, though changes over 0.2 eV within a host all had the right sign. Ten widths in GaN were within 11% on average, but their order was unreliable.", "cross_sections": "Missed badly. 30 of 44 got a value. The 16 that release under three times their relaxation energy were off by a median factor of 10, and by up to 10⁵. The other 14 were off by a median factor of about 6,000, and by up to 10¹⁰ or more, nearly all too low, as were all 7 at attractive centres.", "barriers": "Missed. The cross-sections' own had a value for only 11, which missed by 0.02 eV on average, or as much as their size. Of the 16 classical barriers on the curves, 8 were under 0.1 eV, and the rest were 0.12 to 2.3 eV. So a high barrier or a small cross-section here doesn't show that the real capture is slow."}, "known_error": "A random sample, of 69 levels of 25 defects, was repeated in HSE06 in a cell about twice as large, at one k-point. In gaps over 2 eV the levels moved by 0.3% of the gap on average, the relaxation energies by 1.5% of their mean and the barriers by 5% of theirs. In narrower gaps those were 1.3%, 7% and 27%, the last mostly in a few cases. Cross-sections typically moved under twofold, but at worst by over 10⁵ (in Ge). By the later, fuller set of those repeats, about one in nine distances between the minima, and one in seven Huang–Rhys factors, moved by 10% or more. Searching 26 crossings in all coordinates changed their barriers by about 20% of their mean, and lowered 5 by over 0.1 eV. In a small cell, VASP's HSE06 repeated 172 sums of the two relaxation energies to 0.3% of their mean in the wider gaps, and to 0.5% in the narrower. In one more it ended in another electronic state, and was 55% higher. A barrier that rests on an extended curve is rough. Searching 61 defects again, with three times the random moves, found a lower state at 7 of their 183 stable charges (4%).", "definitions": "Q is the mass-weighted distance along the straight line from the higher charge's minimum (x = 0) to the lower's (x = 1). A charge's relaxation energy is its energy at the other's structure above its own minimum. Its phonon energy is from the cell's curvature along Q about that minimum, and its Huang–Rhys factor counts the phonons in its relaxation. A barrier on the curves is the least classical energy at which the two states meet, with the carrier at its band's edge. Tunnelling or a crossing off the line can make a real activation energy far lower, and a repulsive centre's field adds to it. Marcus's is (released − λ)²/4λ, for the mean relaxation energy λ, where the two are within twofold. A capture is inverted if it releases more than the final charge's relaxation energy. Light's energies are vertical ones, between the level and that band's edge. They're given where they lie in the gap and both charges keep the carrier on the defect, and don't show that it glows. A width is at half height, for a Gaussian. It takes one vibration along the line for all those in the cell, and so is narrower than they would give wherever soft and stiff ones both take part. A cross-section is for direct capture by many phonons alone, into one final structure, and is the coefficient over √(3kT/m), with the density-of-states mass. It leaves out capture through excited or hydrogen-like states, other vibrations, Auger capture and light, so a real one can be far larger. The carrier is taken to be in its band, though many oxides trap holes by themselves. A host's atom between the sites, with an empty site beside it, has sometimes just swung aside by about 1 Å, with its bonds whole. A small v is a vacancy.", "notes_with_values_in_HSE06_unless_they_name_another_method": ["In this host HSE06 traps a hole with no defect, about 0.11 eV from its band's edge. So a defect binds one only by as much as its level is deeper than that.", "Some of these results are doubtful; see the notes after them."], "band_gap_eV": {"HSE06": 5.72, "DD-r²SCAN": 6.58, "HISS": 6.58, "r²SCAN": 4.59}, "level_above_valence_band_eV": {"HSE06": 1.85, "DD-r²SCAN": 2.31, "HISS": 2.36, "r²SCAN": 1.14}, "distance_between_the_minima_u½Å": {"HSE06": 4.35, "DD-r²SCAN": 4.39, "HISS": 4.3, "r²SCAN": 4.24}, "longest_move_of_an_atom_Å": {"HSE06": 0.34, "DD-r²SCAN": 0.33, "HISS": 0.3, "r²SCAN": 0.33}, "part_of_each_relaxation_energy_from_ions_beyond_the_cell_eV": 0.28, "states": [{"charge": 1, "net_spin_μB": 1, "structure_in_HSE06": "One O lies between the sites, with 4 O at 2.03 to 2.58 Å and 3 Hf at 2.11 to 2.36 Å. One W lies on a 7-fold site of Hf, with 7 O at 1.87 to 2.28 Å. Those two atoms are 3.72 Å apart.", "relaxation_is_a_rough_one_from_an_extended_curve_in": "r²SCAN", "relaxation_energy_eV": {"HSE06": 1.53, "DD-r²SCAN": 1.61, "HISS": 1.7, "r²SCAN": 1.32}, "phonon_energy_meV": {"HSE06": 25, "DD-r²SCAN": 25, "HISS": 26, "r²SCAN": 23}, "Huang_Rhys_factor": {"HSE06": 54.0, "DD-r²SCAN": 57.0, "HISS": 57.0, "r²SCAN": 48.0}}, {"charge": 0, "net_spin_μB": 0, "structure_in_HSE06": "One O lies between the sites, with 3 Hf at 2.06 to 2.14 Å and 6 O at 2.29 to 2.66 Å. One W lies on a 7-fold site of Hf, with 7 O at 1.86 to 2.38 Å. Those two atoms are 3.44 Å apart.", "relaxation_energy_eV": {"HSE06": 1.83, "DD-r²SCAN": 1.89, "HISS": 1.97, "r²SCAN": 1.58}, "phonon_energy_meV": {"HSE06": 27, "DD-r²SCAN": 27, "HISS": 28, "r²SCAN": 26}, "Huang_Rhys_factor": {"HSE06": 60.0, "DD-r²SCAN": 62.0, "HISS": 63.0, "r²SCAN": 52.0}}], "electron_capture": {"reaction": "W_Hf–O_i(+1) + e⁻ → W_Hf–O_i(0)", "centre": "attractive", "energy_released_eV": {"HSE06": 3.87, "DD-r²SCAN": 4.27, "HISS": 4.22, "r²SCAN": 3.44}, "barrier_rests_on_an_extended_curve_in": "HSE06, DD-r²SCAN and HISS", "Marcus's_barrier_eV": {"HSE06": 0.71, "DD-r²SCAN": 0.9, "HISS": 0.77, "r²SCAN": 0.68}, "emitted_light_eV": {"HSE06": 2.04, "DD-r²SCAN": 2.38, "HISS": 2.25, "r²SCAN": 1.86}, "its_width_at_0_K_eV": {"HSE06": 0.59, "DD-r²SCAN": 0.6, "HISS": 0.63, "r²SCAN": 0.53}, "absorbed_light_that_frees_the_carrier_eV": {"HSE06": 5.4, "DD-r²SCAN": 5.88, "HISS": 5.92}, "doubts_on_the_cross_section": "With the coupling at W_Hf–O_i(+1) instead, HSE06 gives 1.2e-24 cm². An attractive centre often captures much faster through its hydrogen-like states.", "direct_multiphonon_cross_section_at_300_K_cm²": {"HSE06": 5.8e-22, "DD-r²SCAN": 5e-24, "HISS": 5e-22, "r²SCAN": 4.5e-22}, "its_range_among_the_hybrids_in_decades": 2.1, "in_HSE06": {"coupling_eV_per_u½Å": 0.008, "coupling_taken_at": "W_Hf–O_i(0)", "Sommerfeld_factor_at_300_K": 10.0, "coefficient_at_300_K_cm³_per_s": 5.5e-15, "cross_section_cm²": {"150 K": 2e-23, "450 K": 1.2e-20}, "its_activation_energy_near_300_K_eV": 0.17}}, "hole_capture": {"reaction": "W_Hf–O_i(0) + h⁺ → W_Hf–O_i(+1)", "centre": "neutral", "energy_released_eV": {"HSE06": 1.85, "DD-r²SCAN": 2.31, "HISS": 2.36, "r²SCAN": 1.14}, "barrier_rests_on_an_extended_curve_in": "HSE06 and r²SCAN", "barrier_on_the_curves_eV": {"HSE06": 0.02, "HISS": 0.08, "r²SCAN": 0.01}, "Marcus's_barrier_eV": {"HSE06": 0.0, "DD-r²SCAN": 0.05, "HISS": 0.04, "r²SCAN": 0.02}, "emitted_light_eV": {"HSE06": 0.32, "DD-r²SCAN": 0.7, "HISS": 0.66}, "its_width_at_0_K_eV": {"DD-r²SCAN": 0.53}, "absorbed_light_that_frees_the_carrier_eV": {"HSE06": 3.68, "DD-r²SCAN": 4.2, "HISS": 4.33, "r²SCAN": 2.72}, "doubts_on_the_cross_section": "With the coupling at W_Hf–O_i(0) instead, HSE06 gives 7e-17 cm². A value over 1.4e-14 cm² passes what s-wave scattering allows at 300 K, so it only shows that the capture is very fast.", "direct_multiphonon_cross_section_at_300_K_cm²": {"HSE06": 3.4e-14, "DD-r²SCAN": 3.5e-15, "HISS": 5.9e-15, "r²SCAN": 4.3e-14}, "its_range_among_the_hybrids_in_decades": 1.0, "in_HSE06": {"coupling_eV_per_u½Å": 0.03, "coupling_taken_at": "W_Hf–O_i(+1)", "Sommerfeld_factor_at_300_K": 1.0, "coefficient_at_300_K_cm³_per_s": 2.2e-07, "cross_section_cm²": {"150 K": 4.2e-14, "450 K": 2.9e-14}, "its_activation_energy_near_300_K_eV": -0.01}}, "agreement_between_methods": {"the_level_lies": {"in the gap's lower half": "HSE06, DD-r²SCAN, HISS and r²SCAN"}, "the_lower_barrier_on_the_curves_is": {"the hole's": "HSE06, DD-r²SCAN, HISS and r²SCAN"}, "the_electron's_capture_is": {"inverted": "HSE06, DD-r²SCAN, HISS and r²SCAN"}, "the_hole's_capture_is": {"inverted": "HSE06, DD-r²SCAN and HISS", "not inverted": "r²SCAN"}, "range_of_λ_among_the_hybrids_as_percent_of_its_mean": 9}, "atoms_in_HSE06": {"orbital_that_takes_the_carrier": "By Löwdin's projections at x = 0.5 and one k-point, which can make like atoms differ, it has 50% on O1 (mostly p) and 32% on O7 (mostly p), and 1% on the half of the atoms that is furthest from the defect.", "bonds_and_near_distances_that_change_most_Å_from_+1_to_0": ["O1–O7 2.03 → 2.37", "Hf3–O1 2.361 → 2.064", "Hf3–O14 2.190 → 2.392", "Hf1–O13 2.275 → 2.403", "O12–Hf3 2.283 → 2.390", "O9–W1 2.283 → 2.382", "Hf3–O11 2.307 → 2.403"], "columns": "atom | place at x = 0, in Å from the defect's middle | move to x = 1, in Å | moments at x = 0 and 1, in μB | Bader charges likewise", "nearest_atoms": ["W1 | 0.24 0.12 1.84 | -0.02 -0.06 0.02 | 0.00 0.00 | 3.23 3.21", "O1 | -0.24 -0.12 -1.84 | 0.10 0.16 0.28 | 0.55 0.00 | -0.98 -1.33", "O2 | -0.92 -1.10 2.63 | -0.06 0.07 0.12 | 0.00 0.00 | -1.21 -1.20", "O3 | -1.25 1.25 1.51 | 0.04 -0.02 -0.07 | 0.00 0.00 | -1.24 -1.24", "O4 | -0.56 -0.69 0.32 | -0.06 -0.23 0.14 | 0.02 0.00 | -1.23 -1.23", "O5 | 1.74 -0.76 0.93 | -0.01 0.03 0.02 | 0.00 0.00 | -1.29 -1.28", "O6 | 0.86 1.57 3.07 | 0.01 -0.02 0.00 | 0.00 0.00 | -1.33 -1.34", "O7 | 0.15 -1.65 -3.11 | 0.01 -0.04 -0.04 | 0.38 0.00 | -1.12 -1.34", "O8 | 1.33 -0.80 3.37 | -0.01 -0.03 0.01 | 0.00 0.00 | -1.34 -1.34", "Hf1 | 1.06 0.25 -3.46 | -0.09 -0.04 0.09 | 0.00 0.00 | 2.77 2.77", "Hf2 | 0.64 -1.91 -0.98 | -0.04 0.04 -0.03 | 0.00 0.00 | 2.77 2.75", "O9 | 1.28 1.69 0.55 | 0.02 0.03 -0.01 | 0.00 0.00 | -1.38 -1.38", "Hf3 | -2.06 0.56 -0.49 | 0.18 -0.04 -0.06 | 0.01 0.00 | 2.80 2.78", "O10 | -0.58 1.43 -3.87 | -0.07 -0.05 0.06 | 0.00 0.00 | -1.35 -1.35", "O11 | -3.30 1.68 -2.09 | -0.01 0.00 -0.01 | 0.00 0.00 | -1.41 -1.41", "O12 | -3.26 -0.90 0.78 | -0.01 0.00 -0.01 | 0.00 0.00 | -1.40 -1.40", "O13 | 2.23 1.78 -4.68 | 0.00 0.01 0.00 | 0.00 0.00 | -1.41 -1.40", "O14 | -3.60 1.73 0.54 | -0.01 0.01 0.02 | 0.00 0.00 | -1.41 -1.42"]}, "curves_in_HSE06": {"columns": "x | Q in u½Å | the cell's energy in eV above its own minimum, of W_Hf–O_i(+1) | of W_Hf–O_i(0). Brackets mark a point that the curve leaves out, as one charge's electrons are changing their state there or before it, and a dash one that wasn't obtained.", "points": ["-1.24 | -5.38 | 1.996 | –", "-0.94 | -4.07 | 1.422 | (4.722)", "-0.64 | -2.77 | 0.622 | (3.678)", "-0.33 | -1.42 | 0.154 | 2.591", "0.00 | 0.00 | 0.000 | 1.544", "0.25 | 1.09 | 0.083 | 0.886", "0.50 | 2.17 | 0.325 | 0.401", "0.75 | 3.26 | 0.717 | 0.102", "1.00 | 4.35 | 1.250 | 0.000", "1.29 | 5.63 | (1.992) | 0.149", "1.59 | 6.89 | – | 0.613", "1.87 | 8.15 | – | 1.414", "2.17 | 9.43 | – | 2.614"]}, "host_crystal": {"primitive_cell_Å": ["5.1136 0.0000 -0.0068", "0.0000 5.1816 0.0000", "-0.8647 0.0000 5.2237"], "supercell_matrix": [[-1, 2, -1], [1, 2, 1], [2, -1, -1]], "nearest_image_Å": 12.4, "means_over_directions_in_r²SCAN": {"optical_permittivity": 4.55, "static_permittivity": 17.6, "mean_longitudinal_optical_phonon_meV": 83}, "masses_of_one_band_and_valley_in_HSE06": {"electron": {"density_of_states": 1.6, "harmonic_mean": 1.3}, "hole": {"density_of_states": 3.1, "harmonic_mean": 2.7}}}, "notes_on_the_results": {"notes_with_values_in_HSE06_unless_they_name_another_method": ["W_Hf–O_i(+1) is never the lowest charge (a negative U), by at least 0.31 eV: +2 and 0 are equal at 1.75 eV from the valence band's edge.", "This W_Hf–O_i(0) lies 0.41 eV above the lowest that was found at that charge, and so is metastable. The level between the two charges' lowest states is at 1.44 eV from the valence band's edge."]}, "run_times": ["HSE06 relaxation and search for lower electronic states in our DFT code, 4 runs (145 atoms): 34 to 46 s each on one H100.", "HSE06 in our DFT code: both charges' relaxations, the points of both curves, and the searches for lower electronic states (145 atoms): 231 s on one H100.", "HSE06 relaxation of the perfect supercell, and band edges in the primitive cell, in our DFT code (144 atoms): 19 s on one H200.", "HSE06 electron–phonon couplings with the band edges in our DFT code (145 atoms): 150 s on one H100.", "DD-r²SCAN in our DFT code: both charges' relaxations, the points of both curves, and the searches for lower electronic states (145 atoms): 311 s on one H100.", "DD-r²SCAN relaxation of the perfect supercell, and band edges in the primitive cell, in our DFT code (144 atoms): 17 s on one H200.", "HISS in our DFT code: both charges' relaxations, the points of both curves, and the searches for lower electronic states (145 atoms): 338 s on one H100.", "HISS relaxation of the perfect supercell, and band edges in the primitive cell, in our DFT code (144 atoms): 49 s on one H200.", "r²SCAN in our DFT code: both charges' relaxations, the points of both curves, and the searches for lower electronic states (145 atoms): 1,706 s on 32 vCPUs (AMD EPYC 9755).", "r²SCAN relaxation of the perfect supercell, and band edges in the primitive cell, in our DFT code (144 atoms): 20 s on 32 vCPUs (AMD EPYC)."]}